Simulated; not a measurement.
{"defect": "a vacancy of N", "passivant": "H", "place": "0.2 Å into the Si from interface 1, Si(001) under Si₂N₂O", "stack": "Si₂N₂O on Si(001)", "series": ["the passivants of one N vacancy (at N134, a vacancy of N) in a stack of Si₂N₂O on Si(001), by the passivant"], "model": "The clean cell has 244 atoms and is 11.5 × 11.5 Å in the plane. It repeats 18 Å of Si and 10 Å of amorphous Si₂N₂O, with no vacuum. In the plane the Si has r²SCAN's lattice constant (a = 5.444 Å). The film is one small, fully bonded network of about 2.9 g/cm³, which stands in for the glass. The channel's atoms with one, two and three bonds to O or N number 2, 6 and 1 at interface 1, and 2, 6 and 1 at interface 2. The cell is one of 48 networks that were annealed by switching bonds under a model of springs, with eight H atoms on chosen sorts of site. The learned potential PET-MAD relaxed the lowest, and r²SCAN chose among eight for a low energy, a clean gap, a small field in the channel and a usual density. The first choice broke bonds as it aged, and this is a later one. The cell was aged until 47 anneals and pushes with PET-MAD proposed nothing that r²SCAN put 0.01 eV lower. r²SCAN then relaxed its atoms and its period. A real interface has many local structures, and this is only one.", "method": "Plane-wave PAW DFT in our DFT code, with waves that fade out about a cutoff of 510 eV and end at 561, the one k-point (¼, ¼, ¼) and 0.01 eV of Gaussian smearing. The meta-GGA r²SCAN and the screened hybrid HSE06 each relaxed all the atoms, at a fixed lattice. The learned potential PET-MAD, which knows no charge, relaxed 72 starts of the bare defect and 44 with the passivant, and proposed their forms. Rough neutral single points, and then the relaxed states' orbitals, suggested which charges could be stable with the Fermi level between about -1.5 and 2.7 eV on HSE06's scale below. No charge past ±4 was tried, nor past ±2 in a cell that differs from the clean one only by an O atom or an added H. r²SCAN relaxed the likeliest forms, and any that were built by rule, with the charge +3, +1, 0 or −1 when bare and +2, +1, 0, −1 or −2 with the passivant. In each charge that the bare defect or the passivated one held, it also relaxed any new form among the lowest two that another learned potential found from those forms and 32 or more distortions. For the bare and the passivated defect that search had two rounds, whose starts and forms are counted together, repeats included. The second had more and other distortions, and handed up to twice as many forms to r²SCAN. HSE06 relaxed the lowest of them, and further starts. Each charge's lowest state was then solved again with a free spin and a search for lower electronic states. A charge counts only if it stays at the defect, and its periodic images are removed by this study's own solution of Komsa and Pasquarello's model for layered dielectrics. The single points are only of the charges that HSE06 holds. So small a cell can't show a shallow level. A layer's band edges are calculated apart, in the same functional on a k-mesh, and lined up by the potential at its inner atoms. They are the bulk material's, and lack a thin layer's confinement, though a monolayer's are those of the lone sheet. A crystal's have r²SCAN's shift from spin–orbit coupling, which nothing else has, and a glass's lie in the tails of its bands. No energy has vibrations or temperature.", "known_errors": "Against 10 measured activation energies of H₂'s reaction with dangling bonds and of the H's loss, with zero-point terms, HSE06 was 0.35 eV off on average (16% of their size). That missed our marks, but beat predicting no change between like cases. The others' mean misses were: HISS 0.36 eV (17%), r²SCAN 0.39 eV (18%). At the Si and Ge of a channel, its barriers counted from H₂ in the gas were on average 0.33 eV too low (21%), and its energies to free an H atom 0.48 eV too high (18%). Some of the measured barriers count from H₂ dissolved in the oxide, which could move that first error by 0.1 eV (6%) either way. Those are all in Si, SiGe, SiC or SiO₂, and no other material's, passivant's or step's energy was checked. r²SCAN's anharmonic X–H stretches were on average 2.6% from 12 measured ones, some of them on free surfaces. That failed our check, as it did no better between like cases than predicting no change. Against 10 measured levels of dangling bonds at Si and SiC under SiO₂, HSE06 was 0.58 eV off on average (28% of the gap). That failed our check, as it did no better between like cases than predicting no change. On Si its +1/0 levels were on average 0.31 eV too low (28%), and its 0/−1 levels 0.13 eV too high (12%). On SiC those of a C adatom over a second-layer C, which may not be the measured centre, were 2.01 eV too high (62%). Against 46 measured levels of main-group defects in bulk crystals, placed in the middle of such stacks' channels, HSE06 gave a value for 43, and was 0.13 eV off on average (7% of the gap). That missed our marks, but beat predicting no change between like cases. Against 24 measured levels of transition metals placed likewise, HSE06 was 0.18 eV off on average (13% of the gap). That passed our check. Against 9 measured levels in insulators, which are less surely assigned, HSE06 gave a value for 7, and was 0.54 eV off on average (8% of the insulator's calculated gap), mostly too low. That missed our marks, but beat predicting no change between like cases. Against 36 measured valence offsets at insulators, HSE06 was 0.73 eV off on average (36% of their size), mostly too low. That missed our marks, but beat predicting no change between like cases. HSE06's isotropic hyperfine couplings were a median of 22% from 9 measured ones. That missed our marks, but beat predicting no change between like cases. A 4×4 k-mesh moved r²SCAN's formation energies of seven defects by up to 0.03 eV (about 1%) in a stack on Si that is 12 Å wide, and a Si vacancy's by 0.18 eV (about 5%) in one of 11 Å. The search for forms had one round unless the method says two, and it can miss a lower one, above all in a glass. After one round, a harder search put some charge over 0.1 eV lower in r²SCAN in 18 of 70 random defects, by 0.55 eV on average (19% of those formation energies) and up to 1.3. After two, a third round did so in 8 of 50 others, by 0.47 eV on average (23% of those formation energies) and up to 1.0. A state with fewer than two unpaired electrons had our DFT code's light search for lower electronic states, and its standard one lowered none of 180 such states. In 139 defects, VASP's r²SCAN levels on the same structures differed by 0.02 eV on average (0.8% of the first layer's HSE06 gap). In 73 cases drawn at random, a wider search from another seed found a passivated form over 0.1 eV lower in r²SCAN for 21, by up to 3.44 eV (74% of its binding energy). In 69 cases, VASP's r²SCAN binding energy on the same structures differed by 0.03 eV on average (0.5%).", "notes": ["In HSE06's charge +2 the passivant has left the vacancy's neighbours, and bonds only to N158. The stack's own O235 lies within 1.2 Å of the vacant site, so that charge's energies and levels aren't those of an open vacancy.", "In HSE06's charge 0 the passivated vacancy has moved or spread, by the test that the bare one has. Such a charge's energies and levels include that rearrangement.", "The lone interstitial: In HSE06's charge +1 it brings the new bonds N126–Si211, N152–Si209 and N155–H245.", "Bare: In HSE06's charge +1 a neighbouring O has moved into the vacant site and left its own, which makes another defect. So a level between such a charge and another joins two different defects.", "With the passivant: In HSE06 these atoms have left their sites in the clean stack, by up to 2.5 Å: in charge +2, O235; in charge 0, H245. The energies and levels of such a charge include that rearrangement.", "With the passivant: The defect may have further levels in its own layer's wider gap, since a charge whose orbital lies in the bands of Si can't be kept on it here.", "With the passivant: In charge +2 it lies 1.4 Å into the amorphous Si₂N₂O from interface 1, Si(001) under Si₂N₂O.", "With the passivant: At a level outside the gap of Si, one of the two charges would in time give its carrier to those bands. It stays at the defect here, since this thin cell's gap is wider or its own atoms hold it."], "conventions": "Edges, levels and orbitals count from each functional's own valence edge of Si, where that layer comes nearest to the bare defect, though a lone interstitial inside that layer counts from the edge at its own place. A built-in field makes that edge vary with depth, which moves any energy that changes the charge. A binding energy is what it takes to remove the passivant, and a reaction energy is negative where passivation gives energy off. An energy at an edge or at mid-gap has the Fermi level there in Si, and each defect in its lowest held charge. Atoms keep their numbers in the clean stack, added ones follow those, and z runs across the layers. Each near atom is at its periodic image nearest the defect, so a bond may cross the cell's edge. An IAO charge is an atom's charge in our DFT code's intrinsic atomic orbitals.", "band_edges_eV": {"HSE06": {"Si": {"valence": 0.0, "conduction": 1.13}, "amorphous Si₂N₂O": {"valence": -1.5, "conduction": 3.51}}, "HISS": {"Si": {"valence": 0.0, "conduction": 1.41}, "amorphous Si₂N₂O": {"valence": -1.8, "conduction": 4.08}}, "TASK": {"Si": {"valence": 0.0, "conduction": 1.0}, "amorphous Si₂N₂O": {"valence": -1.39, "conduction": 3.9}}, "r²SCAN": {"Si": {"valence": 0.0, "conduction": 0.76}, "amorphous Si₂N₂O": {"valence": -1.14, "conduction": 2.93}}, "G₀W₀ from HSE06, in the bulk crystal, on HSE06's scale, with no like correction to the defect's levels": {"known_error": "G₀W₀'s edges aren't shown to be better than the hybrids'. It has no vertex terms or vibrations, its gap of Si is 1.41 eV, or 26% over the 1.12 measured at room temperature, and a start from r²SCAN made seven crystals' gaps 6 to 15% narrower.", "Si": {"valence": -0.55, "conduction": 0.86}}}, "binding_energy_eV": {"against a free H atom": {"with both in charge +1": {"HSE06": 1.91, "HISS": 2.03, "r²SCAN": 2.07}, "with both in charge 0": {"HSE06": 3.1, "HISS": 3.13, "r²SCAN": 3.19}, "at the valence edge": {"HSE06": 2.44, "HISS": 2.32, "r²SCAN": 2.85}, "at mid-gap": {"HSE06": 3.0, "HISS": 3.03, "r²SCAN": 3.19}, "at the conduction edge": {"HSE06": 2.73, "HISS": 2.8, "r²SCAN": 2.96}}, "against interstitial H, as found at one place 4.5 Å into the amorphous Si₂N₂O": {"at the valence edge, where HSE06 gives that the charge +1": {"HSE06": -1.16, "r²SCAN": -0.47}, "at mid-gap, where HSE06 gives that the charge +1": {"HSE06": -0.04}}}, "reaction_energy_at_mid-gap_eV": {"exchanging atoms with H₂ molecules": {"HSE06": -0.74, "HISS": -0.76, "r²SCAN": -0.86}}, "effect on the gap of Si": {"bare, it has a deep level in the gap; with the passivant, it is neutral across the gap": ["HSE06", "HISS", "TASK", "r²SCAN"]}, "lowest_held_charges_as_the_Fermi_level_rises_through_that_gap": {"bare": {"HSE06": ["+1", "0", "−1"], "HISS": ["+1", "0", "−1"], "TASK": ["+1", "0", "−1"], "r²SCAN": ["+1", "0", "−1"]}, "passivated": {"HSE06": ["0"], "HISS": ["0"], "TASK": ["0"], "r²SCAN": ["0"]}}, "charge_transition_levels_eV": {"bare": {"+1/0": {"HSE06": 0.65, "HISS": 0.81, "TASK": 0.36, "r²SCAN": 0.34}, "0/−1": {"HSE06": 0.76, "HISS": 1.08, "TASK": 0.51, "r²SCAN": 0.53}}, "passivated": {"+2/+1, which are never the lowest together in HSE06": {"HSE06": 0.15, "HISS": 0.19, "TASK": -0.45, "r²SCAN": -0.23}, "+2/0": {"HSE06": -0.19, "HISS": -0.05, "TASK": -0.63, "r²SCAN": -0.5}, "+1/0, which are never the lowest together in HSE06": {"HSE06": -0.53, "HISS": -0.29, "TASK": -0.8, "r²SCAN": -0.78}}}, "agreement_of_the_functionals": {"spread_of_the_binding_energy_at_mid-gap": "0.19 eV, or 6% of HSE06's binding energy", "all_give_the_reaction_with_the_elements_one_sign": true}, "bare_at_mid-gap_in_HSE06": [{"charge": "+1", "net_spin_moment_mu_B": 0, "atoms": [{"atom": "Si215", "bonds_angstrom": {"N141": 1.727, "N158": 1.741, "O235": 1.756, "Si180": 2.355}, "bond_angles_degrees": [84.7, 104.5, 105.2, 110.8, 119.8, 124.0], "iao_charge": 1.13, "iao_charge_in_the_clean_stack": 1.55}, {"atom": "Si112", "bonds_angstrom": {"N128": 1.709, "O235": 1.918, "Si103": 2.367, "Si104": 2.42}, "bond_angles_degrees": [101.4, 108.9, 109.6, 110.0, 111.1, 115.4], "iao_charge": 0.82, "iao_charge_in_the_clean_stack": 0.84}, {"atom": "Si110", "bonds_angstrom": {"N157": 1.789, "O235": 1.968, "Si101": 2.343, "Si102": 2.362}, "bond_angles_degrees": [100.9, 106.8, 109.5, 111.0, 111.8, 116.2], "iao_charge": 0.83, "iao_charge_in_the_clean_stack": 0.83}, {"atom": "Si180", "bonds_angstrom": {"O223": 1.637, "N131": 1.692, "N138": 1.754, "Si215": 2.355}, "bond_angles_degrees": [92.9, 95.8, 104.8, 109.6, 115.1, 138.4], "iao_charge": 1.26, "iao_charge_in_the_clean_stack": 1.65}, {"atom": "O235", "bonds_angstrom": {"Si215": 1.756, "Si112": 1.918, "Si110": 1.968}, "bond_angles_degrees": [116.7, 119.2, 123.8], "iao_charge": -0.8, "iao_charge_in_the_clean_stack": -0.92}], "distances_across_the_defect_angstrom": {"Si215–Si112": 3.13, "Si215–Si110": 3.21, "Si112–Si110": 3.43}, "new_bonds_angstrom": {"Si110–O235": 1.97, "Si112–O235": 1.92, "Si180–Si215": 2.36}, "broken_bonds_angstrom": {"Si180–O235": 3.57}, "largest_move_of_a_host_atom_angstrom": {"within 5 Å": 2.57, "beyond": 0.27}, "included_correction_for_periodic_images_eV": 0.09}], "passivated_in_HSE06": [{"charge": "+2", "net_spin_moment_mu_B": 0, "atoms": [{"atom": "H245", "bonds_angstrom": {"N158": 1.027}, "iao_charge": 0.32}, {"atom": "Si180", "bonds_angstrom": {"O223": 1.635, "N131": 1.683, "N138": 1.755, "Si215": 2.371}, "bond_angles_degrees": [93.9, 95.8, 107.2, 110.4, 115.1, 134.0], "iao_charge": 1.28, "iao_charge_in_the_clean_stack": 1.65}, {"atom": "O235", "bonds_angstrom": {"Si215": 1.676, "Si112": 1.758}, "bond_angles_degrees": [123.3], "iao_charge": -0.86, "iao_charge_in_the_clean_stack": -0.92}], "new_bonds_angstrom": {"Si112–O235": 1.76, "N158–H245": 1.03, "Si180–Si215": 2.37}, "broken_bonds_angstrom": {"Si180–O235": 3.55}, "largest_move_of_a_host_atom_angstrom": {"within 5 Å": 2.47, "beyond": 0.31}, "localised_orbitals": [{"eV": 0.48, "spin": "both", "filling": 0.0, "share_on_the_near_atoms": 0.48, "largest_shares": {"Si110": 0.34, "O235": 0.06}}], "included_correction_for_periodic_images_eV": 0.36}, {"charge": "+1", "net_spin_moment_mu_B": 1, "atoms": [{"atom": "H245", "bonds_angstrom": {"Si215": 1.569}, "iao_charge": -0.18}, {"atom": "Si110", "bonds_angstrom": {"N157": 1.765, "Si101": 2.332, "Si102": 2.342}, "bond_angles_degrees": [110.2, 114.3, 117.9], "iao_charge": 0.36, "iao_charge_in_the_clean_stack": 0.83}], "new_bonds_angstrom": {"Si215–H245": 1.57}, "largest_move_of_a_host_atom_angstrom": {"within 5 Å": 0.4, "beyond": 0.17}, "hirshfeld_spins": {"Si110": 0.48}, "hyperfine_couplings_MHz": [{"atom": "Si110", "isotope": "Si-29", "isotropic": -282.9, "principal_values": [-420.4, -216.4, -211.9]}, {"atom": "Si92", "isotope": "Si-29", "isotropic": -35.9, "principal_values": [-42.6, -33.3, -31.8]}, {"atom": "H245", "isotope": "H-1", "isotropic": 14.4, "principal_values": [6.1, 8.1, 29.0]}, {"atom": "Si215", "isotope": "Si-29", "isotropic": -11.8, "principal_values": [-13.3, -11.1, -10.9]}], "localised_orbitals": [{"eV": 0.86, "spin": "up", "filling": 0.0, "share_on_the_near_atoms": 0.61, "largest_shares": {"Si112": 0.24, "H245": 0.11, "Si104": 0.05, "Si215": 0.04}}, {"eV": 0.9, "spin": "down", "filling": 0.0, "share_on_the_near_atoms": 0.61, "largest_shares": {"Si112": 0.24, "H245": 0.11, "Si104": 0.05, "Si97": 0.04}}], "included_correction_for_periodic_images_eV": 0.08}, {"charge": "0", "net_spin_moment_mu_B": 0, "atoms": [{"atom": "H245", "bonds_angstrom": {"Si112": 1.48}, "iao_charge": -0.12}, {"atom": "Si104", "bonds_angstrom": {"N128": 1.768, "Si113": 2.36, "Si94": 2.409, "Si97": 2.453}, "bond_angles_degrees": [90.1, 101.1, 104.3, 115.0, 122.4, 122.8], "iao_charge": 0.45, "iao_charge_in_the_clean_stack": -0.08}, {"atom": "Si112", "bonds_angstrom": {"H245": 1.48, "N128": 1.759, "Si103": 2.342, "Si189": 2.456}, "bond_angles_degrees": [92.8, 94.0, 106.6, 110.0, 120.3, 131.6], "iao_charge": 0.47, "iao_charge_in_the_clean_stack": 0.84}, {"atom": "N128", "bonds_angstrom": {"Si112": 1.759, "Si104": 1.768, "Si199": 1.768}, "bond_angles_degrees": [102.3, 128.0, 128.1], "iao_charge": -1.05, "iao_charge_in_the_clean_stack": -1.09}, {"atom": "Si189", "bonds_angstrom": {"O237": 1.627, "N146": 1.757, "N161": 1.77, "Si112": 2.456}, "bond_angles_degrees": [96.1, 105.6, 106.2, 106.3, 108.1, 131.8], "iao_charge": 1.23, "iao_charge_in_the_clean_stack": 1.59}], "new_bonds_angstrom": {"Si104–N128": 1.77, "Si110–Si215": 2.55, "Si112–Si189": 2.46, "Si112–H245": 1.48}, "broken_bonds_angstrom": {"Si104–Si112": 3.17, "N128–Si189": 3.12}, "largest_move_of_a_host_atom_angstrom": {"within 5 Å": 1.48, "beyond": 0.3}, "included_correction_for_periodic_images_eV": 0.0, "near_atoms_angstrom": {"H245": [0.0, 0.0, 0.0], "Si112": [0.61, 1.18, -0.65], "O235": [-0.45, -1.32, 1.51], "Si215": [1.1, -1.53, 1.02], "N128": [2.34, 0.84, -0.78], "N141": [1.88, -0.16, 1.82], "Si103": [-0.76, 0.99, -2.54], "Si117": [-2.76, 0.41, -1.27], "Si199": [2.87, 0.98, 0.91], "N156": [-2.99, -1.14, -0.39], "Si189": [0.91, 2.98, 0.98], "Si110": [1.26, -2.91, -1.12], "O236": [-2.82, 1.82, -0.39], "O239": [-1.99, 1.95, 2.05], "Si180": [-1.26, -2.5, 2.28], "Si101": [-0.53, -2.66, -2.66], "N158": [1.59, -2.98, 1.87], "N146": [2.61, 2.68, 1.29], "Si104": [3.33, 0.79, -2.23], "N161": [0.16, 3.28, 2.56], "O237": [0.84, 4.37, 0.13], "Si94": [3.14, -0.95, -3.89], "Si113": [5.39, -0.12, -1.51], "Si97": [3.21, 2.79, -3.64]}}], "hydrogen's_vibrations_in_r²SCAN": {"charge": "0", "stretches_with_only_that_bond's_atoms_moving_per_cm": [{"bond": "Si112–H245", "length_angstrom": 1.48, "with_H": {"harmonic": 2248, "anharmonic_fundamental": 2194}, "with_D": {"harmonic": 1617, "anharmonic_fundamental": 1589}}], "harmonic_modes_of_its_H_with_all_other_atoms_held_per_cm": [585, 857, 2222], "their_zero_point_energy_eV": {"H": 0.227, "D": 0.161}}, "higher_forms_with_the_passivant": {"charge +2": {"HSE06": [{"eV_higher": 0.23, "net_spin_moment_mu_B": 0, "new_bonds_angstrom": {"Si215–H245": 1.53}}], "r²SCAN": [{"eV_higher": 0.08, "net_spin_moment_mu_B": 0, "new_bonds_angstrom": {"Si215–H245": 1.53}}, {"eV_higher": 0.28, "net_spin_moment_mu_B": 0, "new_bonds_angstrom": {"Si112–O235": 1.73, "N128–H245": 1.03, "Si180–Si215": 2.36}, "broken_bonds_angstrom": {"Si180–O235": 3.58}}, {"eV_higher": 0.41, "net_spin_moment_mu_B": 0, "new_bonds_angstrom": {"Si104–H245": 1.63, "Si112–O235": 1.69, "Si112–H245": 1.63, "Si180–Si215": 2.33}, "broken_bonds_angstrom": {"Si104–Si112": 3.25, "Si180–O235": 3.48}}, {"eV_higher": 1.13, "net_spin_moment_mu_B": 0, "new_bonds_angstrom": {"Si112–O235": 1.79, "N141–H245": 1.02, "Si180–Si215": 2.34}, "broken_bonds_angstrom": {"Si180–O235": 3.61}}]}, "charge +1": {"HSE06": [{"eV_higher": 0.09, "net_spin_moment_mu_B": 1, "new_bonds_angstrom": {"Si112–Si215": 2.51, "N158–H245": 1.03}}, {"eV_higher": 0.13, "net_spin_moment_mu_B": 1, "new_bonds_angstrom": {"Si112–O235": 1.7, "N158–H245": 1.03, "Si180–Si215": 2.36}, "broken_bonds_angstrom": {"Si180–O235": 3.51}}], "r²SCAN": [{"eV_higher": 0.18, "net_spin_moment_mu_B": 1, "new_bonds_angstrom": {"Si112–Si215": 2.52, "N158–H245": 1.03}}, {"eV_higher": 0.26, "net_spin_moment_mu_B": 1, "new_bonds_angstrom": {"Si112–O235": 1.7, "N158–H245": 1.03, "Si180–Si215": 2.36}, "broken_bonds_angstrom": {"Si180–O235": 3.5}}]}, "charge 0": {"r²SCAN": [{"eV_higher": 0.21, "net_spin_moment_mu_B": 0, "new_bonds_angstrom": {"Si110–H245": 1.48, "Si112–Si215": 2.52}}, {"eV_higher": 0.31, "net_spin_moment_mu_B": 0, "new_bonds_angstrom": {"Si110–Si215": 2.54, "Si112–H245": 1.49}}, {"eV_higher": 0.89, "net_spin_moment_mu_B": 0, "new_bonds_angstrom": {"Si110–Si215": 2.5, "N128–H245": 1.03}}, {"eV_higher": 1.15, "net_spin_moment_mu_B": 0, "new_bonds_angstrom": {"Si110–Si215": 2.57, "Si112–Si215": 2.57, "N157–H245": 1.04}}, {"eV_higher": 1.16, "net_spin_moment_mu_B": 2, "new_bonds_angstrom": {"Si215–H245": 1.49}}, {"eV_higher": 1.58, "net_spin_moment_mu_B": 0, "new_bonds_angstrom": {"Si110–Si215": 2.55, "Si112–Si215": 2.52, "N158–H245": 1.05}}]}}, "charges_tried_and_not_held_with_the_passivant": {"r²SCAN": {"−1": "an electron lay in the stack's own empty states, wholly or in part", "−2": "an electron lay in the stack's own empty states, wholly or in part"}}, "binding_energy_in_a_second_code_eV": {"about": "r²SCAN single points on the same structures, against a free H atom, with both cells in charge 0 and no correction for their images.", "VASP 6.6.1": 3.21, "our DFT code": 3.19}, "run_times": ["r²SCAN relaxation in our DFT code, 38 runs (243 to 245 atoms): 43 to 1,125 s each on 16 vCPUs (AMD EPYC, AMD EPYC 9755, Intel Xeon, Intel Xeon 6975P-C).", "search of the defect's forms with the learned potential PET-MAD, 6 runs (243 to 245 atoms): 266 to 470 s each on 16 vCPUs (AMD EPYC, Intel Xeon).", "r²SCAN single point with a search for lower states in our DFT code, 4 runs (243 to 244 atoms): 87 to 156 s each on 16 vCPUs (AMD EPYC).", "r²SCAN rough single points on the proposed forms in our DFT code, 17 runs (243 to 245 atoms): 36 to 168 s each on 16 vCPUs (AMD EPYC, Intel Xeon, Intel Xeon 6975P-C).", "relaxations with a learned potential, and not DFT, 19 runs (243 to 245 atoms): 6 to 18 s each on one shared H100.", "HSE06 relaxation in our DFT code, 6 runs (243 to 244 atoms): 220 to 1,305 s each on 16 vCPUs (AMD EPYC, AMD EPYC 9755, Intel Xeon).", "HSE06 single point with a search for lower states in our DFT code, 4 runs (243 to 244 atoms): 364 to 881 s each on 32 vCPUs (AMD EPYC, Intel Xeon).", "HISS single point with a search for lower states in our DFT code, 4 runs (243 to 244 atoms): 365 to 1,758 s each on 32 vCPUs (AMD EPYC, Intel Xeon).", "TASK single point with a search for lower states in our DFT code, 4 runs (243 to 244 atoms): 93 to 460 s each on 16 vCPUs (AMD EPYC, Intel Xeon).", "r²SCAN relaxation in our DFT code, 51 runs (244 to 245 atoms): 11 to 24 s each on one H100.", "r²SCAN single point with a search for lower states in our DFT code, 8 runs (244 to 245 atoms): 11 to 18 s each on one H100.", "HSE06 relaxation in our DFT code, 10 runs (244 to 245 atoms): 15 to 34 s each on one H100.", "HSE06 single point with a search for lower states in our DFT code, 6 runs (244 to 245 atoms): 30 to 35 s each on one H100.", "HISS single point with a search for lower states in our DFT code, 3 runs (244 atoms): 44 to 56 s each on one H100.", "TASK single point with a search for lower states in our DFT code, 3 runs (244 atoms): 11 to 13 s each on one H100.", "r²SCAN displacements of hydrogen in our DFT code (244 atoms): 448 s on 16 vCPUs (AMD EPYC 9755)."]}